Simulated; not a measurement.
{"formula": "Lu6FeSb2", "space_group": "P-62m", "property": "plasma frequency and Fermi velocity", "method": {"name": "r²SCAN", "program": "The DFT code and BoltzTraP2 26.3.1", "known_error": "In our tests on 28 metals, its plasma frequencies missed the measured ones by 13% in the median and were mostly too high, most of all in the magnets Fe and FeSn, at 1.7 and 2.6 times the measured."}, "notes": ["BoltzTraP2 interpolated the bands from 108 irreducible k-points. The sums over the Fermi surface are at 300 K, without spin–orbit coupling. The plasma frequency is Drude's, unscreened. All electrons are taken to have one mean free path λ, which isn't calculated. Correlations that make electrons heavier are left out.", "These are the figures of the magnetic order that is given, and can change much with that order.", "The remaining notes are on the crystal's structure and ground state.", "r²SCAN can give a metal moments that are too large, or that the real one lacks, and can choose the wrong order."], "values": {"plasma_frequency_eV": 2.0, "rms_fermi_velocity_1e5_m_per_s": 2.62, "resistivity_times_mean_free_path_1e-16_ohm_m2": 34.5, "lowest_plasma_frequency_eV": 1.92, "highest_plasma_frequency_eV": 2.16, "resistivity_times_mean_free_path_along_best_axis_1e-16_ohm_m2": 29.3, "resistivity_times_mean_free_path_along_worst_axis_1e-16_ohm_m2": 38.0, "spin_polarisation_of_current_percent": 32}, "structure": {"cell": {"a": 7.979, "c": 4.09}, "sites": [["Lu", "3f", 0.3934, 0, 0], ["Lu", "3g", 0.7625, 0, 0.5], ["Fe", "1a", 0, 0, 0], ["Sb", "2d", "1/3", "2/3", 0.5]], "relaxed_in": "r²SCAN", "starting_structure": "a measured one from the Crystallography Open Database"}, "ground_state": {"method": "r²SCAN", "program": "dft", "energy_above_hull_meV_per_atom": 0, "magnetic_order": "ferromagnetic"}, "notes_on_the_results": {"notes": ["The plasma frequency is 1.92 eV in the ab plane and 2.16 along c, with a root mean square of 2.00.", "The resistivity times λ is 38.0 × 10⁻¹⁶ Ω m² in the ab plane and 29.3 along c, with a harmonic mean of 34.5.", "The mean plasma frequency is 1.62 eV for the majority spin and 1.17 eV for the minority spin, which add in squares. In these sums the two spins have 0.45 and 0.11 states per eV and atom, with root-mean-square velocities of 2.37 and 3.49 × 10⁵ m/s. With one relaxation time, the current's spin polarisation is 32%, in favour of the majority spin."]}, "run_times": {"this_property": ["r²SCAN single point with band energies, 3 runs (9 atoms, 576 k-points, spin-polarised): from 52 s (bands at 49 k-points) to 88 s (bands at 320 k-points) on 16 vCPUs (AMD EPYC), summing to 3.4 min.", "BoltzTraP2, band interpolation and Boltzmann transport, 2 runs (9 atoms, 13 bands): 5 s (49 irreducible k-points) and 5 s (108 irreducible k-points) on 4 vCPUs (AMD EPYC).", "Together these used 56 vCPU-minutes."]}}